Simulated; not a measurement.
{"formula": "As2Se2S", "space_group": "C2/m", "property": "point defect", "of": {"defect": "interstitial H"}, "method": {"name": "DD-RSH-CAM supercell at one k-point, with the atoms held where r²SCAN+rVV10 left them after a search in PBEsol, and corrected for its size", "program": "VASP 6.6.1, with our DFT code for the band gap and the permittivities, and pydefect 0.10.1 for the correction", "known_error": "Hydrogen's levels were 0.13 eV from measured ones on average in eight semiconductors."}, "notes": ["Charges from +1 to −1 were calculated, in a supercell of 50 atoms whose images lie 9.5 Å apart. There, at one mean-value k-point, away from Γ, VASP relaxed eleven defect structures with PBEsol, and then, with r²SCAN+rVV10, the best at each charge that the defect held. A relaxation stops, often at its first step in the second functional, once it is predicted to gain under 4 meV more in the first or 8 meV in the second, and that gain is counted. One that runs out of steps may have up to 50 meV left. The size correction (after Kumagai and Oba) uses a static permittivity of 11 to 180 by axis.", "Only its likeliest places were calculated, so a lower one may have been missed. Only the nearest neighbours are listed, so longer bonds may be left out."], "caution": "Some of these results are doubtful; see the notes after them.", "structure": {"cell": {"a": 13.73, "b": 3.672, "c": 9.455, "beta": 95.85}, "sites": [["As", "4i", 0.1076, 0, 0.4223], ["As", "4i", 0.2938, 0, 0.8689], ["Se", "4i", 0.2672, 0, 0.3302], ["Se", "4i", 0.4758, 0, 0.7204], ["S", "4i", 0.1431, 0, 0.9568]], "relaxed_in": "r²SCAN+rVV10", "starting_structure": "a calculated one, made by putting other elements into a structure from the Materials Project or the Crystallography Open Database and relaxing it with the learned potential PET-OMat"}, "values": {"host_band_gap_eV": 1.03, "stable_charges": [1, -1], "transition_levels": [{"charges": "+1/-1", "above_valence_band_eV": 0.92, "below_conduction_band_eV": 0.11}]}, "ground_state": {"method": "r²SCAN+rVV10", "program": "our DFT code", "energy_above_hull_meV_per_atom": 36, "magnetic_order": "none"}, "notes_on_the_results": {"notes": ["VASP then ran DD-RSH-CAM on three of the defect's structures and on the perfect cell, with the atoms held. Those are the states that were stable in r²SCAN or might become so, and the hybrid hasn't tested any other charge. The valence-band top is the perfect cell's highest level, moved by r²SCAN's step from its k-point to the true top, and the gap of 1.0 eV is DD-RSH-CAM's by our DFT code. DD-RSH-CAM's share of exact exchange falls from 100% at short range to 7% at long range, which is the inverse of the crystal's electronic permittivity, and is half way between at 0.4 Å.", "As the Fermi level rises through the gap, the defect's charge goes from +1 to −1. (+1/−1) lies 0.92 eV above the valence-band top and 0.11 eV below the conduction-band bottom. It takes more than one electron at once (negative U), and there the charge 0 lies 0.11 eV higher by a hydrogen-like estimate.", "Counting from the valence-band top, the study from r²SCAN+rVV10's energies, in HSE06's gap of 1.1 eV, has (+1/−1) at 0.84 eV. That puts (+1/−1) 0.27 eV below HSE06's conduction-band bottom.", "At a charge of +1, it has 1 S at 1.37 Å. At a charge of −1, it has 2 As at 1.63 to 1.83 Å.", "The level (+1/−1) lies so near the conduction-band bottom that the charge −1 may not be stable.", "The remaining notes are on the crystal's structure and ground state.", "Another structure of this formula, one from our own calculations in space group P1, whose strongest bonds, judged by their lengths, form layers, lies 34 meV per atom below the crystal.", "At its size, the gap in r²SCAN+rVV10 is typically 20 to 40% too narrow, by our tests, and can be under half the real one."]}, "run_times": {"this_property": ["Our DFT code, r²SCAN DFPT permittivity and Born charges with their ground state (10 atoms, 108 k-points, 525-point k-mesh for the density and further k-points of its own for the field's response): 2.8 min on 16 vCPUs (AMD EPYC).", "Our DFT code, RPA@r²SCAN dielectric matrix at one q-point with its ground state (10 atoms, 3 k-points, 989 empty bands, 150 eV screening cutoff): 20 s on 16 vCPUs (Intel Xeon).", "Our DFT code, DD-RSH-CAM single point (10 atoms, 81 k-points): 2.1 min on 16 vCPUs (AMD EPYC).", "Our DFT code, DD-RSH-CAM's screened stand-in single point with band energies (10 atoms, 81 k-points, bands at 10 k-points): 4.0 min on 16 vCPUs (AMD EPYC).", "Our DFT code, r²SCAN single point, 2 runs (10 atoms): 9 s (40 k-points) and 16 s (160 k-points) on 4 vCPUs (AMD EPYC).", "Our DFT code, r²SCAN single point with band energies (10 atoms, 108 k-points, bands at 159 k-points): 14 s on 16 vCPUs (AMD EPYC).", "Our DFT code, r²SCAN single point with band energies, 4 runs (10 atoms): from 14 s (108 k-points, bands at 20 k-points) to 19 s (96 k-points, bands at 4 k-points) on 4 vCPUs (AMD EPYC), summing to 66 s.", "Our DFT code, HSE06 single point with band energies (10 atoms, 81 k-points, bands at 10 k-points): 3.9 min on 16 vCPUs (AMD EPYC).", "Our DFT code, r²SCAN DFPT Γ-point phonons, permittivity and Born charges with their ground state (10 atoms, 108 k-points, 525-point k-mesh for the density and further k-points of its own for the field's response): 4.3 min on 16 vCPUs (AMD EPYC).", "Our DFT code, r²SCAN DFPT Γ-point phonons with their ground state (10 atoms, 432 k-points): 2.0 min on 16 vCPUs (AMD EPYC).", "pydefect, finite-size charge corrections, 13 runs: 2 to 4 s each on 4 vCPUs, summing to 41 s.", "Its runs, timed or not, include those on the perfect crystal, and the semilocal search for the defect's structures."]}}